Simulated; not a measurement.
{"series": "HfO2 with 2 uncompensated anion vacancies, in a cell of 32 formula units, as a (111) film", "what_changes": "the strain", "about": "These values are gathered from the members' own records, and the series may have further members that aren't given here. A pair of members is compared in the methods that have both. The methods disagree on it if two put it in opposite orders, each by more than any stated margin, and it's otherwise too close to tell if one is within that margin. Signs are counted likewise. A percentage is null where the mean size is within the margin. Agreement between methods doesn't show that they're right.", "quantities": [{"quantity": "the monoclinic (P2₁/c) phase's energy over that of the polar phase in the film's named orientation, in meV per formula unit"}, {"quantity": "the tetragonal (P4₂/nmc) phase's energy over that of the polar phase in the film's named orientation, in meV per formula unit"}, {"quantity": "the best-oriented polar phase's energy over that of the polar phase in the film's named orientation, in meV per formula unit"}, {"quantity": "the polar phase's gap, in eV", "methods_and_checks": ["DFT, from structures that the learned potential PET-MAD proposed. Each semilocal functional has its own relaxations, and any other method is a single point on those of r²SCAN+rVV10. A film is a bulk cell, strained from its own composition's stress-free polar phase. The gap counts a defect's level. The nearest checks against measurements follow. The HSE06 gap, against a film of Hf0.5Zr0.5O2: 6% too high on 1 value (mark 10%). This met our marks."], "agreement": {"margin": 0.03, "all methods": {"on_each_pair's_order": {"agree": 3, "disagree": 0}}}}, {"quantity": "the barrier to uniform reversal by the tetragonal structure, in meV per formula unit"}, {"quantity": "the barrier to uniform reversal across the cation planes, in meV per formula unit"}, {"quantity": "the barrier on the lowest free path found, in meV per formula unit"}, {"quantity": "the polarisation that reverses by the tetragonal structure, in μC/cm²", "methods_and_checks": ["DFT, from structures that the learned potential PET-MAD proposed. Each semilocal functional has its own relaxations, and any other method is a single point on those of r²SCAN+rVV10. A film is a bulk cell, strained from its own composition's stress-free polar phase. The nearest checks against measurements follow, for r²SCAN+rVV10. The polarisation by the tetragonal route, against spontaneous ones inferred from Y-doped HfO2 films: 12% off on 3 values (mark 20%). This met our marks. That polarisation, against √3 times the remanent one of (111) HfO2 films with Ce, Y or Zr: 2.1 times as large on 5 values (mark 20%); the changes are 46% off; 2 of 2 go the right way. This missed our marks. A remanent value counts only the part of a film that is polar and switches."], "agreement": {"margin": 0.3, "all methods": {"on_each_pair's_order": {"agree": 3, "disagree": 0}}}}, {"quantity": "the polarisation that reverses across the cation planes, in μC/cm²", "methods_and_checks": ["DFT, from structures that the learned potential PET-MAD proposed. Each semilocal functional has its own relaxations, and any other method is a single point on those of r²SCAN+rVV10. A film is a bulk cell, strained from its own composition's stress-free polar phase. The nearest checks against measurements follow, for r²SCAN+rVV10. The polarisation by the tetragonal route, against spontaneous ones inferred from Y-doped HfO2 films: 12% off on 3 values (mark 20%). This met our marks. That polarisation, against √3 times the remanent one of (111) HfO2 films with Ce, Y or Zr: 2.1 times as large on 5 values (mark 20%); the changes are 46% off; 2 of 2 go the right way. This missed our marks. A remanent value counts only the part of a film that is polar and switches."], "agreement": {"margin": 0.3, "all methods": {"on_each_pair's_order": {"agree": 3, "disagree": 0}}}}]}